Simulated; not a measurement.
{"formula": "C12H8FN3", "space_group": "P-1", "property": "Bader charges", "method": {"name": "r²SCAN+rVV10, with Bader's analysis of the density", "program": "our DFT code", "known_error": "In our tests on over 100 crystals, our DFT code's and VASP's mean charges of an element differed by 0.01 e in the median, and by about 0.3 e at most, in perchlorates, where our DFT code's match a calculation with all the electrons."}, "notes": ["Sites are numbered by element in the order of the structure's list, and are given only where an element's atoms differ by 0.05 e or more.", "A Bader charge is not an oxidation state: in a salt it's usually smaller, and in an alloy it also counts how the atoms share the space.", "Our own script averages the atoms' charges, and gives any maximum of the density on a bond between two like atoms of a non-metal or metalloid to those atoms.", "The remaining notes are on the crystal's structure and ground state.", "In a crystal of molecules, the gap in r²SCAN+rVV10 was typically 35 to 45% narrower than by G₀W₀ in our tests."], "values": {"mean_charges_e": {"C": 0.25, "H": 0.09, "N": -0.98, "F": -0.69}, "charges_of_unlike_sites_e": {"C1": -0.01, "C2": -0.04, "C3": 0.39, "C4": -0.04, "C5": -0.02, "C6": -0.02, "C7": 0.5, "C8": -0.01, "C9": 0.97, "C10": 1.18, "C11": 0.04, "C12": 0.04, "H1": 0.13, "H2": 0.05, "H3": 0.1, "H4": 0.04, "H5": 0.1, "H6": 0.07, "H7": 0.09, "H8": 0.11, "N1": -0.92, "N2": -1.32, "N3": -0.71}, "mean_basin_volumes_Å3": {"C": 9.8, "H": 6.2, "N": 13.2, "F": 16.9}}, "structure": {"cell": {"a": 6.677, "b": 6.936, "c": 11.072, "alpha": 79, "beta": 82.51, "gamma": 63.79}, "sites": [["C", "2i", 0.0234, 0.2056, 0.1298], ["C", "2i", 0.0248, 0.1979, 0.3813], ["C", "2i", 0.0801, 0.2164, 0.0041], ["C", "2i", 0.1447, 0.8293, 0.6689], ["C", "2i", 0.1486, 0.8258, 0.7931], ["C", "2i", 0.1948, 0.2276, 0.3086], ["C", "2i", 0.1947, 0.2325, 0.1808], ["C", "2i", 0.3209, 0.6661, 0.2441], ["C", "2i", 0.3833, 0.2753, 0.8746], ["C", "2i", 0.4001, 0.2895, 0.6703], ["C", "2i", 0.4084, 0.6756, 0.3485], ["C", "2i", 0.4272, 0.689, 0.1294], ["H", "2i", 0.0081, 0.2024, 0.9266], ["H", "2i", 0.0214, 0.193, 0.48], ["H", "2i", 0.1707, 0.6402, 0.2524], ["H", "2i", 0.2738, 0.8549, 0.607], ["H", "2i", 0.2802, 0.8451, 0.8301], ["H", "2i", 0.3251, 0.2458, 0.3475], ["H", "2i", 0.3336, 0.6575, 0.44], ["H", "2i", 0.3696, 0.6769, 0.0457], ["N", "2i", 0.2683, 0.2487, 0.9881], ["N", "2i", 0.2957, 0.2645, 0.776], ["N", "2i", 0.3434, 0.259, 0.0931], ["F", "2i", 0.3095, 0.2785, 0.5716]], "relaxed_in": "r²SCAN+rVV10", "starting_structure": "a measured one from the Crystallography Open Database"}, "ground_state": {"method": "r²SCAN+rVV10", "program": "our DFT code", "energy_above_hull_meV_per_atom": 285, "magnetic_order": "none"}, "run_times": {"this_property": ["Our DFT code, r²SCAN+rVV10 single point with Bader charges (48 atoms, 108 k-points): 36 s on 16 vCPUs (Intel Xeon)."]}}